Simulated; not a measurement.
{"series": "Al(C2H5)(MeCp)* → Al(C2H5)* + (MeCp)* (MeCp is methylcyclopentadienyl, C6H7), on the clean faces of conductors", "what_changes": "the face", "about": "These values are gathered from the members' own records, and the series may have further members that aren't given here. A pair of members is compared in the methods that have both. The methods disagree on it if two put it in opposite orders, each by more than any stated margin, and it's otherwise too close to tell if one is within that margin. Signs are counted likewise. A percentage is null where the mean size is within the margin. Agreement between methods doesn't show that they're right.", "quantities": [{"quantity": "the reaction's energy, in eV", "methods_and_checks": ["Plane-wave PAW DFT. rev-vdW-DF2 made the structures and vibrations, from starts that learned potentials proposed, and r²SCAN+rVV10, optB88-vdW and RPBE are single points on those structures. optB88-vdW is close kin to rev-vdW-DF2, so their agreement shows little, and RPBE has no dispersion, so it binds large fragments too weakly. A star marks what is adsorbed. Each fragment is alone in its cell on a clean face, where a film that grows is crowded and rough. Energies are electronic, with no zero-point energy unless they say so. Against 9 binding energies of H, O and small molecules on Ru, Rh and Ir, derived from measurements, the mean absolute error was 0.33 eV (29% of the mean size) in rev-vdW-DF2, 0.49 (43%) in r²SCAN+rVV10, 0.33 (29%) in optB88-vdW and 0.29 (25%) in RPBE. In rev-vdW-DF2, all of them were too strong. RPBE's error is mostly that of NH₃ and two alkanes, which it binds too weakly or not at all. In rev-vdW-DF2, 7 differences between them of over 0.2 eV (0.61 on average) were 25% off, and 100% had the right sign. So rev-vdW-DF2 missed our pass mark (0.2 eV and 25%, with differences under 50% off and 85% right in sign). Trends between faces are barely tested. No measured case had a halogen, a precursor or a large ligand, or was on Mo or a compound. In all 26 whole reactions that were checked against tabulated enthalpies (of metal halides, carbonyls and RuO₄), all four methods put the way from the gaseous precursor to the film too far uphill, by a mean 1.6 to 1.9 eV a molecule (47% to 57% of the mean size). Their spread doesn't show this error, and how it's shared among the steps is unknown."], "members": [{"member": "Al₃Sc(111)", "rev-vdW-DF2": -0.83, "r²SCAN+rVV10": -0.89, "optB88-vdW": -0.77, "RPBE": -0.92}, {"member": "D0₂₃-ZrAl₃(110)", "rev-vdW-DF2": -0.24, "r²SCAN+rVV10": -0.32, "optB88-vdW": -0.22, "RPBE": -0.49}], "agreement": {"margin": 0.05, "all methods but RPBE": {"on_each_member's_sign": {"agree": 2, "disagree": 0}, "on_each_pair's_order": {"agree": 1, "disagree": 0}}, "all methods": {"on_each_member's_sign": {"agree": 2, "disagree": 0}, "on_each_pair's_order": {"agree": 1, "disagree": 0}}, "r²SCAN+rVV10 against rev-vdW-DF2": {"on_each_member's_sign": {"agree": 2, "disagree": 0}, "on_each_pair's_order": {"agree": 1, "disagree": 0}, "mean_difference": -0.07, "mean_absolute_difference_as_percent_of_the_mean_size": 13.1, "mean_absolute_difference_in_changes_between_members_as_percent_of_their_mean_size": 3.4}, "optB88-vdW against rev-vdW-DF2": {"on_each_member's_sign": {"agree": 2, "disagree": 0}, "on_each_pair's_order": {"agree": 1, "disagree": 0}, "mean_difference": 0.04, "mean_absolute_difference_as_percent_of_the_mean_size": 7.5, "mean_absolute_difference_in_changes_between_members_as_percent_of_their_mean_size": 6.8}, "RPBE against rev-vdW-DF2": {"on_each_member's_sign": {"agree": 2, "disagree": 0}, "on_each_pair's_order": {"agree": 1, "disagree": 0}, "mean_difference": -0.17, "mean_absolute_difference_as_percent_of_the_mean_size": 31.8, "mean_absolute_difference_in_changes_between_members_as_percent_of_their_mean_size": 27.1}}}, {"quantity": "the barrier, as the rise from the reactants to the highest of them, the top and the products, in eV", "methods_and_checks": ["Plane-wave PAW DFT. rev-vdW-DF2 made the structures and vibrations, from starts that learned potentials proposed, and r²SCAN+rVV10, optB88-vdW and RPBE are single points on those structures. optB88-vdW is close kin to rev-vdW-DF2, so their agreement shows little, and RPBE has no dispersion, so it binds large fragments too weakly. A star marks what is adsorbed. Each fragment is alone in its cell on a clean face, where a film that grows is crowded and rough. Energies are electronic, with no zero-point energy unless they say so. Against 15 barriers of small molecules on Ru, Rh, Ir and NiAl, derived from measurements (three are those of functionals that match molecular beams, one of them RPBE), the mean absolute error was 0.41 eV (46% of the mean size) in rev-vdW-DF2, 0.50 (55%) in r²SCAN+rVV10, 0.35 (39%) in optB88-vdW and 0.16 (18%) in RPBE. On average rev-vdW-DF2 put the 7 from the gas 0.56 eV (77%) too low, the 5 splittings on the surface 0.29 eV (31%) too low and the 3 recombinations 0.28 eV (22%) too high. In rev-vdW-DF2, 29 differences between them of over 0.2 eV (0.87 on average) were 58% off, and 86% had the right sign. So rev-vdW-DF2 missed our pass mark (0.2 eV and 25%, with differences under 50% off and 85% right in sign). RPBE met it. Trends between faces are barely tested. No measured case had a halogen, a precursor or a large ligand, or was on Mo or a silicide. In all 26 whole reactions that were checked against tabulated enthalpies (of metal halides, carbonyls and RuO₄), all four methods put the way from the gaseous precursor to the film too far uphill, by a mean 1.6 to 1.9 eV a molecule (47% to 57% of the mean size). Their spread doesn't show this error, and how it's shared among the steps is unknown."], "members": [{"member": "Al₃Sc(111)", "rev-vdW-DF2": 0.09, "r²SCAN+rVV10": 0.03, "optB88-vdW": 0.11, "RPBE": 0.05}, {"member": "D0₂₃-ZrAl₃(110)", "note": "On the lowest proposed path DFT found no saddle, and its start relaxed straight to the products.", "rev-vdW-DF2": 0.0, "r²SCAN+rVV10": 0.0, "optB88-vdW": 0.0, "RPBE": 0.0}], "agreement": {"margin": 0.05, "all methods but RPBE": {"on_each_member's_sign": {"agree": 0, "disagree": 0, "too_close_to_tell": 2}, "on_each_pair's_order": {"agree": 0, "disagree": 0, "too_close_to_tell": 1}}, "all methods": {"on_each_member's_sign": {"agree": 0, "disagree": 0, "too_close_to_tell": 2}, "on_each_pair's_order": {"agree": 0, "disagree": 0, "too_close_to_tell": 1}}, "r²SCAN+rVV10 against rev-vdW-DF2": {"on_each_member's_sign": {"agree": 0, "disagree": 0, "too_close_to_tell": 2}, "on_each_pair's_order": {"agree": 0, "disagree": 0, "too_close_to_tell": 1}, "mean_difference": -0.03, "mean_absolute_difference_as_percent_of_the_mean_size": null, "mean_absolute_difference_in_changes_between_members_as_percent_of_their_mean_size": 66.7}, "optB88-vdW against rev-vdW-DF2": {"on_each_member's_sign": {"agree": 1, "disagree": 0, "too_close_to_tell": 1}, "on_each_pair's_order": {"agree": 1, "disagree": 0}, "mean_difference": 0.01, "mean_absolute_difference_as_percent_of_the_mean_size": null, "mean_absolute_difference_in_changes_between_members_as_percent_of_their_mean_size": 22.2}, "RPBE against rev-vdW-DF2": {"on_each_member's_sign": {"agree": 0, "disagree": 0, "too_close_to_tell": 2}, "on_each_pair's_order": {"agree": 0, "disagree": 0, "too_close_to_tell": 1}, "mean_difference": -0.02, "mean_absolute_difference_as_percent_of_the_mean_size": null, "mean_absolute_difference_in_changes_between_members_as_percent_of_their_mean_size": 44.4}}}]}